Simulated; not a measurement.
{"formula": "U5Mo10B24", "space_group": "Pmmn", "property": "plasma frequency and Fermi velocity", "method": {"name": "r²SCAN", "program": "The DFT code and BoltzTraP2 26.3.1", "known_error": "In our tests on 28 metals, its plasma frequencies missed the measured ones by 13% in the median and were mostly too high, most of all in the magnets Fe and FeSn, at 1.7 and 2.6 times the measured."}, "notes": ["BoltzTraP2 interpolated the bands from 2352 irreducible k-points. The sums over the Fermi surface are at 300 K, without spin–orbit coupling. The plasma frequency is Drude's, unscreened. All electrons are taken to have one mean free path λ, which isn't calculated. Correlations that make electrons heavier are left out.", "In reality an actinide's 5f bands are much changed by spin–orbit coupling and by correlation, which are left out, so these figures are only a rough guide wherever those bands reach the Fermi level.", "These are the figures of the magnetic order that is given, and can change much with that order.", "The remaining notes are on the crystal's structure and ground state.", "A partly filled 5f shell has several states in r²SCAN, and a calculation can end in one that is up to 0.1 eV per atom above the lowest, with another gap and another ranking of the magnetic orders. In our tests, r²SCAN's volumes for metals with moments on uranium ran from 4% too small to 7% too large.", "DFT can miss strong correlation in the 5f bands of uranium, so the real states at the Fermi level may be quite different.", "r²SCAN can give a metal moments that are too large, or that the real one lacks, and can choose the wrong order."], "caution": "The crystal's structure or ground state is in some doubt; see the notes after the results.", "structure": {"origin_choice": 2, "cell": {"a": 3.115, "b": 17.961, "c": 14.634}, "sites": [["U", "2a", 0.25, 0.25, 0.0188], ["U", "4e", 0.25, 0.5062, 0.8223], ["U", "4e", 0.25, 0.6363, 0.4761], ["Mo", "2b", 0.25, 0.75, 0.1584], ["Mo", "2b", 0.25, 0.75, 0.6571], ["Mo", "4e", 0.25, 0.0378, 0.3724], ["Mo", "4e", 0.25, 0.1627, 0.2238], ["Mo", "4e", 0.25, 0.1703, 0.7077], ["Mo", "4e", 0.25, 0.6061, 0.0349], ["B", "2a", 0.25, 0.25, 0.4572], ["B", "2a", 0.25, 0.25, 0.5796], ["B", "2b", 0.25, 0.75, 0.3595], ["B", "2b", 0.25, 0.75, 0.8344], ["B", "4e", 0.25, 0.0144, 0.5281], ["B", "4e", 0.25, 0.0206, 0.0208], ["B", "4e", 0.25, 0.0571, 0.6392], ["B", "4e", 0.25, 0.1055, 0.0847], ["B", "4e", 0.25, 0.1511, 0.863], ["B", "4e", 0.25, 0.1635, 0.3836], ["B", "4e", 0.25, 0.5734, 0.2978], ["B", "4e", 0.25, 0.6192, 0.19], ["B", "4e", 0.25, 0.6248, 0.6661], ["B", "4e", 0.25, 0.657, 0.891]], "relaxed_in": "r²SCAN", "starting_structure": "a measured one from the Crystallography Open Database"}, "values": {"plasma_frequency_eV": 1.05, "rms_fermi_velocity_1e5_m_per_s": 1.1, "resistivity_times_mean_free_path_1e-16_ohm_m2": 58.2, "lowest_plasma_frequency_eV": 0.66, "highest_plasma_frequency_eV": 1.48, "resistivity_times_mean_free_path_along_best_axis_1e-16_ohm_m2": 33.9, "resistivity_times_mean_free_path_along_worst_axis_1e-16_ohm_m2": 110}, "ground_state": {"method": "r²SCAN", "program": "dft", "energy_above_hull_meV_per_atom": 0, "magnetic_order": "antiferromagnetic"}, "notes_on_the_results": {"notes": ["The plasma frequency is 1.48 eV along a, 0.80 along b and 0.66 along c, with a root mean square of 1.05. On their own k-mesh, these sums have 0.37 states per eV and atom at the Fermi level.", "The resistivity times λ is 33.9 × 10⁻¹⁶ Ω m² along a, 77.4 along b and 110 along c, with a harmonic mean of 58.2.", "The remaining notes are on the crystal's structure and ground state.", "The ground state's moments on uranium are the spins alone, without the orbital moments that spin–orbit coupling brings. The real moments on uranium, and their order, may be quite different, and in many such metals they vanish."]}, "run_times": {"this_property": ["r²SCAN single point with band energies, 33 runs (78 atoms, 132 k-points, spin-polarised): from 6.3 min (bands at 180 k-points) to 24 min (bands at 160 k-points) on 16 vCPUs, summing to 7.7 h.", "BoltzTraP2, band interpolation and Boltzmann transport, 6 runs (78 atoms): from 5 s (68 bands, 30 irreducible k-points) to 58 s (70 bands, 2,352 irreducible k-points) on 4 vCPUs, summing to 94 s.", "Together these used 123 vCPU-hours."]}}